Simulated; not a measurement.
{"formula": "Ba3N2", "space_group": "P-3m1", "property": "Bader charges", "method": {"name": "r²SCAN+rVV10, with Bader's analysis of the density", "program": "our DFT code", "known_error": "In our tests on over 100 crystals, our DFT code's and VASP's mean charges of an element differed by 0.01 e in the median, and by about 0.3 e at most, in perchlorates, where our DFT code's match a calculation with all the electrons."}, "notes": ["Sites are numbered by element in the order of the structure's list, and are given only where an element's atoms differ by 0.05 e or more.", "A Bader charge is not an oxidation state: in a salt it's usually smaller, and in an alloy it also counts how the atoms share the space.", "Our own script averages the atoms' charges, and gives any maximum of the density on a bond between two like atoms of a non-metal or metalloid to those atoms.", "Electrons between the atoms, as in an electride, count as an atom's unless the density has a maximum there."], "caution": "The crystal's structure or ground state is in some doubt; see the notes after the results.", "values": {"mean_charges_e": {"Ba": 1.14, "N": -1.71}, "charges_of_unlike_sites_e": {"Ba1": 1.36, "Ba2": 1.03}, "mean_basin_volumes_Å3": {"Ba": 35.0, "N": 19.9}}, "structure": {"cell": {"a": 3.957, "c": 10.665}, "sites": [["Ba", "1a", 0, 0, 0], ["Ba", "2d", "1/3", "2/3", 0.2902], ["N", "2d", "1/3", "2/3", 0.8264]], "relaxed_in": "r²SCAN+rVV10", "starting_structure": "a calculated one from the Alexandria database"}, "ground_state": {"method": "r²SCAN+rVV10", "program": "our DFT code", "energy_above_hull_meV_per_atom": 84, "magnetic_order": "ferromagnetic", "kind_of_order_is_decided_in_this_method": false}, "notes_on_the_results": {"notes": ["The remaining notes are on the crystal's structure and ground state.", "The magnetic order is undecided, since the lowest states are too close to rank with confidence. DFT often gives a metal weak moments that the real one lacks, so this one's may not be real."]}, "run_times": {"this_property": ["Our DFT code, r²SCAN+rVV10 single point with Bader charges (5 atoms, 845 k-points, spin-polarised): 19 s on 16 vCPUs (AMD EPYC)."]}}